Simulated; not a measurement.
{"reaction": "[Sn(C₃H₂O₄)(H₂O)₂] ⇌ [Sn(C₃H₂O₄)(OH)]⁻ + H₂O + H⁺", "what": "Loss of a proton from Sn(II) with 1 × malonate, at a net charge of 0", "ligand": {"name": "malonate", "as_a_neutral_molecule": "C₃H₄O₄", "SMILES_without_its_movable_protons,_and_with_its_donors_numbered": "[O-:1]C(=[O:2])CC([O-:3])=[O:4]"}, "about": "An equilibrium in water at 25 °C and infinite dilution, of the sort that decides what wet etches, cleans and polishes dissolve and keep in solution. A complex here has one central atom, and is given in its lowest form found, with whatever number of bound waters that has. Ions and ligands are crossed to fill series, so many of these species would really precipitate, polymerise or react further, or form too slowly to be seen, and none of that is considered.", "series": ["Loss of a proton from M(II) with 1 × malonate, at a net charge of 0", "Loss of a proton from Sn(II) with 1 × L, at a net charge of 0", "Loss of a proton from Sn(II) with n × malonate, at a net charge of +2 − 2n", "Loss of a proton from Sn(II) with 1 × malonate, at a net charge of q"], "method": {"solvent": "There are two models of the water, both inside a continuum. The fuller one gives each solute 12 explicit outer waters, beyond any that are bound to its centre. The other has no outer waters. The continuum has no hydrogen bonds, and hydrates small or highly charged ions too weakly, so without outer waters a reaction that neutralises charge is often too favourable by many powers of ten.", "structures": "The learned potential OrbMol-v2, with a cheap continuum and corrections from DFT, searched the number of bound waters, the donors, the protons' places, the shape and the conformation. The lowest forms were then relaxed in B3LYP-D4 by PySCF, in C-PCM water with SMD's radii, with def2-SVP on H to F, def2-TZVP on heavier atoms (less the main groups' f functions), and diffuse functions on N, chalcogens and halogens. They were ranked by their free energy in ωB97M-V, the main method, less 8 kJ/mol for each bound water, which is our estimate of its gain from outer waters. The lowest was given outer waters, as were any close second and any likely form with one or two more bound waters, which may last only among outer ones. The lowest of those was then taken, by that method and the potential's vibrations, or by DFT's own where those were in doubt. It's used in every method. The model with no outer waters uses the form from which that cluster was begun, which needn't be its own lowest. Except under its clusters, a species is described below as it is with no outer waters.", "outer_waters": "The learned potential searched about 250 arrangements of the outer waters on that form, and B3LYP-D4 relaxed the whole of the likeliest cluster in which the solute keeps its protons and ligands. Its vibrations are from one-sided differences of DFT's forces, less the potential's estimate of their anharmonic error. A solute X has the chemical potential of X(H₂O)₁₂, less that of (H₂O)₁₂ at a twelfth of the liquid's concentration. One minimum so stands for the liquid's many arrangements. Bound waters may come off as it relaxes, which leaves more than 12 outer ones, and those further ones are subtracted at water's own chemical potential. The solute's conformation isn't searched again among the waters, so it may keep an inner hydrogen bond that they would really open. A free ligand, or an ion with only water's ligands, usually has the mean of two or three independent searches. Any CCSD(T) value with outer waters is ωB97M-V's, plus what CCSD(T) changes in the reaction without them, in which each proton is for this counted as H₃O⁺ less H₂O. There is none if a species has another form among the waters.", "free_energies": "All methods share the terms for nuclear motion: a rigid rotor with B3LYP-D4's unscaled harmonic vibrations, from differences of its forces, with Grimme's free-rotor entropy for modes under about 100 cm⁻¹. Small imaginary wavenumbers, which waters' nearly free turns often give, count as real. The terms include the spin's multiplicity and the symmetry number, which for a complex and its clusters is that of its donors on the nearest ideal polyhedron, halved if it's chiral and its ligand isn't. A linear complex has the whole molecule's, if that is larger. Other forms, conformers and orbital degeneracy aren't counted. Solutes are at 1 mol/L, and water is the pure liquid.", "energies": "Final energies are single points by PySCF, in the def2-TZVPD basis with density fitting, in SMD's continuum of water at 25 °C, with SMD18's radii for Br and I and at least 2 Å for each metal. Elements past Kr have def2's scalar-relativistic core potentials, and there is no other relativity, no spin–orbit coupling and no counterpoise correction. The second continuum is C-PCM, with 1.2 times the van der Waals radii (1.32 Å for H, and at least 2.4 Å for metals) and no surface tensions. The values in a vacuum are on the same structures. There most ions with two or more negative charges don't bind their last electrons, which only the basis holds in. CCSD(T) is a composite estimate of its basis limit in a vacuum, with ωB97M-V's solvation energy added: Hartree–Fock in quadruple zeta, MP2's correlation extrapolated from triple and quadruple zeta (both by PySCF), and Psi4's DLPNO-CCSD(T) less its local MP2 in triple zeta, with its normal cut-offs, but for a tight one on pairs and looser ones on triples. The bases are jun-cc-pV(n+d)Z for H, B to F and Al to Cl, cc-pwCVnZ for the d block, and aug-cc-pwCVnZ less its highest diffuse shell for the heavier p block, with core potentials from Cu on. The d block's outer cores and the heavier p block's d shells are correlated, and other cores are frozen. On 14 small reactions of ours, the local approximation was 0.014 eV (0.6% of their mean size) from canonical CCSD(T) on average, and at most 0.04 eV (3%), and bound every complex a little too weakly.", "water": "With outer waters, a water molecule's chemical potential is the step from (H₂O)₁₂ to (H₂O)₁₃, by the means of about 16 searches of each. Without them, it's that of one molecule in the continuum, at 55.34 mol/L.", "protons": "With outer waters, the proton's chemical potential is calculated, as the step from (H₂O)₁₂ to H⁺(H₂O)₁₂. Without them it isn't calculated: its hydration free energy is −1112.5 kJ/mol, which Tissandier and colleagues derived from measurements (as given by Kelly, Cramer and Truhlar, J. Phys. Chem. B 111, 408).", "properties": "Charges, spins and Wiberg's bond orders are of ωB97M-V's orbitals in SMD, in intrinsic atomic orbitals that are built on the free atoms' Hartree–Fock orbitals. The frontier levels are that calculation's too, where the lowest empty one is often a diffuse state, and the dipole is about the centre of mass.", "tests": "Of 464 species that were searched again with twice the starts, 13 came out over 14 kJ/mol lower with outer waters, which is 2.5 powers of ten in a constant, and 13 as much higher. The largest fall was 25 kJ/mol. Of 925 searches of outer waters on ions that had several, 1 ended over 25 kJ/mol above their middle one, or the lower of two. Such a stray is left out, but wouldn't be noticed in a complex with a ligand, which nearly always has only one. In 189 reactions with no outer waters, ωB97M-V/def2-QZVPPD was 2.9 kJ/mol from the main method on average (4.2% of their free energies' mean size). In 189 reactions with no outer waters, ωB97M-V by Psi4 was 0.9 kJ/mol from the main method on average (1.3% of their free energies' mean size).", "runs": "The runs below include those on rival forms, whose warnings needn't apply to the forms that are used."}, "results": [{"model": "with 12 outer waters", "equation": "[Sn(C₃H₂O₄)(H₂O)₂] ⇌ [Sn(C₃H₂O₄)(OH)]⁻ + H₂O + H⁺", "known_error": "Against 183 pKa values of complexes and oxoacids that were measured, or follow from measured constants, ωB97M-V's values with 12 outer waters were 1.6 powers of ten off on average (26% of their mean size), with a mean error of −0.3. The other methods' average misses were: PBE0-D3(BJ) 2.2, r²SCAN-D4 2.6, CCSD(T) 2.1 (on 81). Between like-charged cases that differ only in the ion or the ligand, the 1548 changes were off by 55% of their measured mean size, and 90% of the 1221 of a power of ten or more had the right sign. Within one oxidation state, the 563 changes were off by 80% of their measured mean size, and 85% of the 362 of a power of ten or more had the right sign. The check of ωB97M-V, whose marks were 2 powers of ten, 50% and 85%, was missed. For the 50 with this case's charges, the mean error was −1.0, with a standard deviation of 2.2. For the 5 with this ion, the mean error was −0.6, with a standard deviation of 1.8. Too few have this ligand to give an error for those.", "scatter": "Independent searches of one solute's outer waters scatter by about 6 kJ/mol, which here is a standard deviation of about 1.4 in the value.", "pKa": {"ωB97M-V": 6.1, "PBE0-D3(BJ)": 4.8, "r²SCAN-D4": 4.9, "CCSD(T)": 5.7}, "agreement": "The 4 methods agree in sign, and span 1.3, or 21% of ωB97M-V's value. They share the structures and the model of the water, whose errors aren't in that spread."}, {"model": "with no outer waters", "equation": "[Sn(C₃H₂O₄)(H₂O)₂] ⇌ [Sn(C₃H₂O₄)(OH)]⁻ + H₂O + H⁺", "known_error": "Against 184 pKa values of complexes and oxoacids that were measured, or follow from measured constants, ωB97M-V's values with no outer waters were 3.7 powers of ten off on average (61% of their mean size), with a mean error of −1.6. The other methods' average misses were: PBE0-D3(BJ) 3.7, r²SCAN-D4 3.6, LC-ωPBE-D3(BJ) 3.8, CCSD(T) 4.3 (on 98). Between like-charged cases that differ only in the ion or the ligand, the 1583 changes were off by 91% of their measured mean size, and 87% of the 1256 of a power of ten or more had the right sign. Within one oxidation state, the 564 changes were off by 118% of their measured mean size, and 85% of the 363 of a power of ten or more had the right sign. The check of ωB97M-V, whose marks were 2 powers of ten, 50% and 85%, was missed. For the 51 with this case's charges, the mean error was −1.4, with a standard deviation of 3.9. For the 5 with this ion, the mean error was −3.4, with a standard deviation of 1.6. Too few have this ligand to give an error for those.", "pKa": {"ωB97M-V": 1.3, "PBE0-D3(BJ)": 3.8, "r²SCAN-D4": 2.6, "LC-ωPBE-D3(BJ)": 3.1, "CCSD(T)": 2.6}, "agreement": "The 5 methods agree in sign, and span 2.5, or 192% of ωB97M-V's value. They share the structures and the model of the water, whose errors aren't in that spread.", "in_another_continuum": {"ωB97M-V in C-PCM": 0.7}}], "free_energy's_parts_kJ_per_mol": {"ωB97M-V energy in a vacuum": 1300.0, "ωB97M-V SMD solvation": -109.4, "the protons' cited hydration": -1112.5, "B3LYP-D4 nuclear motion, with spin and symmetry": -70.5, "total with no outer waters": 7.6, "ωB97M-V change to the model with outer waters": 27.3, "total with 12 outer waters": 34.9}, "species": [{"species": "[Sn(C₃H₂O₄)(H₂O)₂]", "spin": "singlet", "coordination_number": 4, "shape": "distorted seesaw", "bonds_to_the_centre": [{"donor": "carboxyl O of C₃H₂O₄", "B3LYP-D4_lengths_Å": [2.159, 2.201], "ωB97M-V_bond_orders": [0.47, 0.43]}, {"donor": "H₂O", "B3LYP-D4_lengths_Å": [2.359, 2.719], "ωB97M-V_bond_orders": [0.31, 0.15]}], "ωB97M-V_charges_e": {"Sn": 1.18, "C₃H₂O₄": -1.44, "H₂O, on average": 0.13}, "most_positive_proton": {"on": "O", "ωB97M-V_charge_e": 0.438, "B3LYP-D4_bond_length_Å": 0.973}, "ωB97M-V_levels_eV": {"highest filled": -9.765, "lowest empty": 0.497}, "ωB97M-V_dipole_D": 18.96, "ωB97M-V_SMD_solvation_energy_kJ_per_mol": -184.1, "CCSD_T1_diagnostic": 0.0165, "B3LYP-D4_zero_point_energy_kJ_per_mol": 266.0, "symmetry_number": 0.5, "searched": {"relaxations by the learned potential": 220, "constitutions ranked by DFT": 31, "forms that DFT began to relax": 9}, "B3LYP-D4_harmonic_wavenumbers_cm⁻¹": "19i 39 60 69 88 92 106 144 152 188 208 234 260 296 312 358 405 445 509 553 625 651 713 812 941 970 972 1164 1298 1304 1385 1395 1546 1570 1624 1651 3058 3167 3702 3754 3795 3836", "B3LYP-D4_atoms_Å": "Sn 0.000 0.000 0.000; O 1.116 -2.807 3.054; C 0.942 -2.329 1.929; O 0.245 -1.246 1.746; C 1.509 -3.046 0.709; C 2.300 -2.200 -0.286; O 1.774 -1.095 -0.708; O 3.396 -2.607 -0.689; H 2.127 -3.885 1.042; H 0.644 -3.452 0.155; O -1.139 -1.803 -1.008; O -2.508 -0.394 0.974; H -2.080 -1.718 -0.769; H -1.102 -1.841 -1.980; H -2.447 -0.671 1.903; H -3.047 0.414 0.988", "forms_compared_with_outer_waters": {"about": "Each is from its own search, and as DFT left it. Their free energies are by ωB97M-V and the learned potential's vibrations, and are unsure by about 10 kJ/mol. ", "forms": [{"form": "[Sn(C₃H₂O₄)(H₂O)₂]", "spin": "singlet", "shape": "seesaw", "donors": {"carboxyl O of C₃H₂O₄": 2, "H₂O": 2}, "free_energy_kJ_per_mol": 0}, {"form": "[Sn(C₃H₂O₄)(H₂O)₃]", "spin": "singlet", "shape": "square pyramidal", "donors": {"carboxyl O of C₃H₂O₄": 2, "H₂O": 3}, "free_energy_kJ_per_mol": 5}]}, "its_clusters_with_outer_waters": [{"hydrogen_bonds_given_to_the_outer_waters": 4, "hydrogen_bonds_taken_from_them": 5, "ωB97M-V_charge_on_them_e": 0.02, "B3LYP-D4_bonds_to_the_centre_Å": {"carboxyl O of C₃H₂O₄": [2.179, 2.282], "H₂O": [2.257, 2.636]}, "ωB97M-V_chemical_potential_less_that_with_no_outer_waters_kJ_per_mol": -3.9}], "the_first_cluster's_B3LYP-D4_atoms_Å": "Sn 0.000 0.000 0.000; O 1.429 -2.742 3.026; C 1.270 -2.214 1.912; O 0.466 -1.220 1.744; C 2.007 -2.798 0.716; C 2.697 -1.829 -0.237; O 2.045 -0.790 -0.634; O 3.845 -2.096 -0.626; H 2.733 -3.537 1.068; H 1.248 -3.329 0.116; O -0.688 -1.868 -1.065; O -2.409 -0.501 0.945; H -1.588 -1.747 -1.456; H -0.086 -2.317 -1.762; H -2.491 -1.108 1.722; H -2.812 0.372 1.172; O -3.006 -4.767 -1.344; H -2.527 -4.457 -0.533; H -3.609 -4.041 -1.567; O -1.124 -5.040 -3.340; H -1.594 -4.950 -4.183; H -1.822 -4.932 -2.644; O 5.118 -0.666 -2.648; H 4.704 -1.175 -1.913; H 4.370 -0.126 -2.969; O -3.375 2.047 0.972; H -4.284 2.217 1.260; H -3.421 1.995 -0.015; O 1.145 -1.170 -4.741; H 1.605 -0.507 -4.169; H 0.313 -0.745 -4.999; O 2.525 0.461 -3.026; H 2.290 1.396 -2.928; H 2.381 0.054 -2.136; O -3.387 1.666 -1.768; H -3.355 0.683 -1.812; H -2.548 1.960 -2.156; O -0.610 -2.284 4.771; H -0.529 -1.398 5.154; H 0.182 -2.385 4.181; O -2.535 -2.409 2.871; H -1.878 -2.346 3.616; H -3.385 -2.634 3.279; O -1.487 -3.889 0.744; H -1.095 -3.166 0.210; H -1.902 -3.431 1.509; O 0.736 -3.087 -2.815; H 0.847 -2.464 -3.574; H 0.102 -3.787 -3.108; O -3.247 -1.117 -1.532; H -4.023 -1.681 -1.667; H -3.153 -0.996 -0.552"}, {"species": "[Sn(C₃H₂O₄)(OH)]⁻", "spin": "singlet", "coordination_number": 3, "shape": "distorted trigonal pyramidal", "bonds_to_the_centre": [{"donor": "carboxyl O of C₃H₂O₄", "B3LYP-D4_lengths_Å": [2.202, 2.203], "ωB97M-V_bond_orders": [0.42, 0.42]}, {"donor": "OH", "B3LYP-D4_lengths_Å": [2.088], "ωB97M-V_bond_orders": [0.64]}], "ωB97M-V_charges_e": {"Sn": 1.1, "C₃H₂O₄": -1.49, "OH": -0.62}, "most_positive_proton": {"on": "O", "ωB97M-V_charge_e": 0.38, "B3LYP-D4_bond_length_Å": 0.97}, "ωB97M-V_levels_eV": {"highest filled": -9.165, "lowest empty": 0.847}, "ωB97M-V_dipole_D": 11.85, "ωB97M-V_SMD_solvation_energy_kJ_per_mol": -262.7, "CCSD_T1_diagnostic": 0.0179, "B3LYP-D4_zero_point_energy_kJ_per_mol": 173.0, "symmetry_number": 1, "searched": {"relaxations by the learned potential": 220, "constitutions ranked by DFT": 23, "forms that DFT began to relax": 9}, "other_forms": [{"form": "[Sn(C₃H₂O₄)(OH)(H₂O)]⁻", "spin": "singlet", "shape": "trigonal pyramidal", "donors": {"carboxyl O of C₃H₂O₄": 1, "H₂O": 1, "OH": 1}, "free_energy_above_it_with_no_outer_waters_kJ_per_mol": {"ωB97M-V": 28.2, "PBE0-D3(BJ)": 27.1, "r²SCAN-D4": 23.2, "LC-ωPBE-D3(BJ)": 32.0}}, {"form": "[Sn(C₃H₃O₄)(OH)₂]⁻", "spin": "singlet", "shape": "trigonal pyramidal", "donors": {"carboxyl O of C₃H₃O₄": 1, "OH": 2}, "the_ligands'_movable_protons_are_on": {"carboxyl O": 1}, "free_energy_above_it_with_no_outer_waters_kJ_per_mol": {"ωB97M-V": 33.3, "PBE0-D3(BJ)": 28.5, "r²SCAN-D4": 24.4, "LC-ωPBE-D3(BJ)": 33.7}}], "B3LYP-D4_harmonic_wavenumbers_cm⁻¹": "49 66 88 98 177 194 205 234 297 404 444 458 559 650 711 762 815 942 968 972 1161 1294 1312 1395 1400 1614 1639 3059 3166 3789", "B3LYP-D4_atoms_Å": "Sn 0.000 0.000 0.000; O 0.820 1.940 -0.647; C 1.369 2.872 0.062; O 1.710 3.959 -0.424; C 1.636 2.597 1.540; C 0.454 2.084 2.361; O -0.197 1.056 1.922; O 0.171 2.640 3.430; H 2.412 1.813 1.579; H 2.037 3.501 2.010; O 1.913 -0.626 0.554; H 2.066 -1.540 0.263", "forms_compared_with_outer_waters": {"about": "Each is from its own search, and as DFT left it. Their free energies are by ωB97M-V and the learned potential's vibrations, and are unsure by about 10 kJ/mol. ", "forms": [{"form": "[Sn(C₃H₂O₄)(OH)]⁻", "spin": "singlet", "shape": "trigonal pyramidal", "donors": {"carboxyl O of C₃H₂O₄": 2, "OH": 1}, "free_energy_kJ_per_mol": 0}, {"form": "[Sn(C₃H₂O₄)(OH)(H₂O)]⁻", "spin": "singlet", "shape": "seesaw", "donors": {"carboxyl O of C₃H₂O₄": 2, "OH": 1, "H₂O": 1}, "free_energy_kJ_per_mol": 5}]}, "its_clusters_with_outer_waters": [{"hydrogen_bonds_given_to_the_outer_waters": 1, "hydrogen_bonds_taken_from_them": 7, "ωB97M-V_charge_on_them_e": -0.38, "B3LYP-D4_bonds_to_the_centre_Å": {"carboxyl O of C₃H₂O₄": [2.211, 2.228], "OH": [2.093]}, "ωB97M-V_chemical_potential_less_that_with_no_outer_waters_kJ_per_mol": 7.3}], "the_first_cluster's_B3LYP-D4_atoms_Å": "Sn 0.000 0.000 0.000; O 1.060 1.958 -0.078; C 1.629 2.638 0.863; O 2.088 3.774 0.675; C 1.810 2.002 2.234; C 0.670 1.222 2.871; O -0.146 0.551 2.136; O 0.581 1.220 4.113; H 2.633 1.274 2.125; H 2.152 2.767 2.939; O 1.762 -0.986 0.552; H 2.221 -1.361 -0.236; O 2.837 -2.177 -1.745; H 2.378 -3.025 -1.551; H 2.241 -1.669 -2.341; O 0.823 -3.336 1.503; H 1.183 -2.459 1.196; H 1.038 -3.366 2.463; O 1.657 -4.560 -0.829; H 1.349 -4.245 0.054; H 0.855 -4.860 -1.282; O 1.221 -0.555 -3.339; H 1.291 0.410 -3.144; H 0.280 -0.761 -3.232; O 1.450 -2.976 4.175; H 0.771 -2.373 4.582; H 1.677 -3.628 4.854; O 3.236 -1.192 2.861; H 2.693 -1.825 3.374; H 2.731 -1.072 2.021; O -1.866 -3.060 1.200; H -0.884 -3.178 1.285; H -1.994 -2.676 0.320; O 2.254 2.628 5.804; H 1.898 2.445 6.686; H 1.665 2.131 5.190; O -0.386 -1.224 5.119; H -0.025 -0.346 4.860; H -1.143 -1.329 4.497; O 1.419 2.171 -2.789; H 1.265 2.201 -1.814; H 0.631 2.580 -3.178; O 2.936 4.504 -1.891; H 2.551 3.785 -2.427; H 2.618 4.290 -0.985; O -2.269 -1.046 3.069; H -2.179 -1.778 2.415; H -1.608 -0.387 2.767"}], "run_times": ["a search by a learned potential (OrbMol-v2, with a cheap continuum), with single points and forces by B3LYP-D4 in C-PCM water in PySCF, 2 runs (21 to 22 atoms): 457 to 466 s each on 16 vCPUs (AMD EPYC).", "relaxation of the likeliest forms by B3LYP-D4 in C-PCM water, in PySCF, 2 runs (21 to 22 atoms): 579 to 1,083 s each on 8 vCPUs (AMD EPYC).", "a search by a learned potential (OrbMol-v2, with a cheap continuum), with single points by B3LYP-D4 in C-PCM water in PySCF (3 atoms): 18 s on 8 vCPUs (AMD EPYC).", "relaxation of the likeliest forms by B3LYP-D4 in C-PCM water, in PySCF (3 atoms): 17 s on 4 vCPUs (AMD EPYC).", "vibrations by B3LYP-D4 in C-PCM water, in PySCF (3 atoms): 5 s on 4 vCPUs (AMD EPYC).", "def2-TZVPD single points in PySCF, in four functionals in SMD water, and in ωB97M-V also in C-PCM and a vacuum, 9 runs (3 to 22 atoms): 11 to 1,115 s each on 4 vCPUs (AMD EPYC).", "vibrations by B3LYP-D4 in C-PCM water, in PySCF, 4 runs (12 to 16 atoms): 149 to 240 s each on 16 vCPUs (AMD EPYC, Intel Xeon).", "a search for forms with more bound waters by a learned potential (OrbMol-v2, with a cheap continuum), with single points by B3LYP-D4 in C-PCM water in PySCF, 2 runs (18 to 19 atoms): 43 to 69 s each on 8 vCPUs (Intel Xeon).", "a search of outer waters by a learned potential (OrbMol-v2, with a cheap continuum), 4 runs (48 to 55 atoms): 715 to 1,301 s each on 32 vCPUs (AMD EPYC, Intel Xeon).", "relaxation with outer waters by B3LYP-D4 in C-PCM water, in PySCF, 4 runs (48 to 55 atoms): 829 to 988 s each on 16 vCPUs (AMD EPYC, Intel Xeon).", "def2-TZVPD single points in PySCF, in three functionals in SMD water, 3 runs (51 to 55 atoms): 572 to 977 s each on 32 vCPUs (AMD EPYC).", "vibrations with outer waters by B3LYP-D4 in C-PCM water, in PySCF, 4 runs (48 to 52 atoms): 1,240 to 2,100 s each on 32 vCPUs (AMD EPYC, Intel Xeon).", "def2-TZVPD single points in PySCF, in three functionals in SMD water (48 atoms): 1,038 s on 16 vCPUs (AMD EPYC)."]}